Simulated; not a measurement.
{"reaction": "Mg(NMe2)2 → MgH(NMe2) + MeN=CH2", "what": "β-Hydride elimination from NMe2 in bis(dimethylamido)magnesium, in the gas", "ligands": {"NMe2": "dimethylamido"}, "about": "Each species is calculated as one uncharged molecule in vacuum, in its lowest form found, whatever its form in a real solid, liquid or vapour. Molecules are chosen to fill series, and some have never been made.", "series": ["β-Hydride elimination from NMe2 in M(NMe2)2, in the gas", "β-Hydride elimination from X in MgX2, in the gas"], "method": {"program": "The DFT code, in Gaussian basis sets, with all electrons and scalar relativity (X2C).", "structures": "Shapes, conformers and spins were searched with the learned potential OrbMol-v2. The lowest few of each spin were then relaxed in PBE0-D3(BJ), which also gave the harmonic vibrations. That used x2c-TZVPPall on C and H, and the energies' basis on other atoms.", "energies": "Single points on those structures, each with a search for lower electronic states, in x2c-TZVPPall (quadruple zeta from K on) with added diffuse functions, and with no counterpoise correction. Open shells are unrestricted, and so is a singlet where that lowers it. Each species has the spin that is lowest in ωB97M-V, which is the main method. ωB97M(2) is a double hybrid.", "CCSD(T)": "On restricted Hartree–Fock orbitals, in x2c-TZVPPall, plus MP2's change on going to x2c-QZVPPall with added diffuse functions. Hf to Hg instead have cc-pwCVTZ-PP and cc-pwCVQZ-PP, with core potentials. The valence is correlated, with any shells just under it, and the rest is frozen. It isn't extrapolated to a complete basis.", "thermal_terms": "An ideal gas at 1 bar, of rigid rotors with PBE0-D3(BJ)'s unscaled harmonic vibrations. The entropy of modes under about 100 cm⁻¹ is damped by Grimme's formula. Only one conformer counts, so entropies and free energies of floppy molecules are rough. All the methods share these terms, and the spin–orbit shift.", "charges_and_bond_orders": "Intrinsic charges and spin populations come from the DFT code's own form of intrinsic atomic orbitals, and bond orders are Wiberg–Mayer indices in similar orbitals.", "spin_orbit_coupling": "Only degenerate radicals' first-order lowering is counted, from their PBE0 orbitals, or for a free atom from the DFT code's built-in PBE atom."}, "check_against_measurements": "This kind of step is unchecked, as the check had no such case. On 16 measured enthalpies of reductive elimination (of H2, CH4, SiH4 or a halogen, mostly from groups 13 and 14), ωB97M-V is off by a mean of 11 kJ/mol (3.7%), and passes the marks that were set beforehand.", "check_of_the_search": "Of 139 random reactions that were searched again, with 2.5 times the effort and other random starts, 0 of 263 species and 2 of 32 saddles came out over 4 kJ/mol lower. The largest fall in a barrier was 41 kJ/mol (13%). The reaction enthalpies moved by a mean of 0.1 kJ/mol (0.04%). That leaves out 1 whose repeat hadn't ended.", "products_less_reactants": {"enthalpy_at_298_K_kJ_per_mol": {"ωB97M-V": 127.6, "PBE0-D3(BJ)": 139.9, "r²SCAN-D4": 135.4, "ωB97M(2)": 129.9, "CCSD(T)": 132.4}, "agreement": "The 5 values agree on its sign. They span 12 kJ/mol, or 10% of ωB97M-V's.", "its_parts_kJ_per_mol": {"ωB97M-V electronic energy": 147.0, "spin–orbit shift": 0.0, "PBE0-D3(BJ) zero-point energy": -20.0, "heating to 298 K": 0.6}, "PBE0-D3(BJ)_entropy_at_298_K_J_per_mol_K": 167, "ωB97M-V_Gibbs_energy_at_1_bar_kJ_per_mol": {"298 K": 78, "500 K": 41, "700 K": 5}, "D3(BJ)_dispersion's_part_of_PBE0's_value_kJ_per_mol": 7.4}, "barrier": {"path": "One step, in the reactant's spin, in which a hydrogen moves from the ligand's β carbon to the centre, through a four-membered ring. No other mechanism was searched, and one may be faster.", "search": "It's the lowest found in 24 tries with the learned potential OrbMol-v2, refined in PBE0-D3(BJ). Only the potential's own saddle, which lies close by, was followed downhill to both sides.", "check_against_measurements": "This reaction counts as unchecked, as the check had too few cases like it. A check on 9 measured activation energies (of β-hydride elimination from alkyls of B, Al and Ga, and of the decay of SiH4, Si2H6 and GeH4) missed its marks, as only 5 gave a saddle in PBE0. With ωB97M-V added for such saddles, 9 of the same cases give one, and ωB97M-V is off by a mean of 10 kJ/mol (6.3%), and most on Si2H6, whose saddle lies under its products. Its changes between like molecules are 83% off, and too few are clear for a verdict.", "notes": ["In enthalpy the saddle lies below the separate products, so parting those takes more than this barrier."], "from_the_separate_reactants_to_the_saddle_without_tunnelling": {"enthalpy_at_298_K_kJ_per_mol": {"ωB97M-V": 121.6, "PBE0-D3(BJ)": 117.6, "r²SCAN-D4": 103.9, "ωB97M(2)": 125.2, "CCSD(T)": 123.5}, "agreement": "The 5 values agree on its sign. They span 21 kJ/mol, or 18% of ωB97M-V's.", "its_parts_kJ_per_mol": {"ωB97M-V electronic energy": 137.9, "spin–orbit shift": 0.0, "PBE0-D3(BJ) zero-point energy": -15.1, "heating to 298 K": -1.2}, "PBE0-D3(BJ)_entropy_at_298_K_J_per_mol_K": 7, "ωB97M-V_Gibbs_energy_at_1_bar_kJ_per_mol": {"298 K": 120, "500 K": 118, "700 K": 117}, "D3(BJ)_dispersion's_part_of_PBE0's_value_kJ_per_mol": -2.2}, "saddle_in_PBE0-D3(BJ)": {"imaginary_wavenumber_cm⁻¹": 453, "breaking": [{"bond": "C–H", "length_Å": 1.854, "order": 0.33}, {"bond": "Mg–N", "length_Å": 2.101, "order": 0.12}], "forming": [{"bond": "Mg–H", "length_Å": 1.812, "order": 0.23}], "moving_hydrogen's_intrinsic_charge_e": -0.48, "centre's_intrinsic_charge_e": 1.57, "atoms_Å": "Mg 0.000 0.000 0.000; C -0.140 -0.098 -2.967; N 0.651 0.067 -1.780; C 2.030 0.300 -2.114; H -1.192 -0.276 -2.725; H 0.198 -0.950 -3.583; H -0.105 0.789 -3.623; H 2.166 1.207 -2.728; H 2.470 -0.532 -2.690; H 2.642 0.425 -1.215; C -0.153 -0.056 2.361; N 0.899 0.507 1.830; C 0.925 1.953 1.885; H -0.838 0.477 3.024; H -0.177 -1.138 2.446; H -1.462 -0.187 1.055; H 0.341 2.403 1.061; H 0.510 2.345 2.820; H 1.949 2.309 1.774"}}, "rates": {"method": "Transition-state theory for this one path, with no tunnelling or recrossing. It's capped where the step or its reverse would outrun the collisions of hard spheres 5 Å across. It's the forward rate alone, in the high-pressure limit, so a small molecule at a reactor's pressure can be far slower, and a surface far faster. The rates aren't checked against measurements, and an error of 10 kJ/mol changes one 8-fold at 300 °C. The methods share their entropies, whose error can be tenfold too, and isn't in the spread.", "200 °C": {"log10_of_the_rate_per_s": {"ωB97M-V": -0.1, "PBE0-D3(BJ)": 0.4, "r²SCAN-D4": 1.9, "ωB97M(2)": -0.5, "CCSD(T)": -0.3}, "spread_across_methods_in_powers_of_ten": 2.4, "in_ωB97M-V": {"set_by": "the saddle", "ΔH_kJ_per_mol": 122, "log10_of_the_prefactor_of_exp(−ΔH/RT)_per_s": 13.3}}, "300 °C": {"log10_of_the_rate_per_s": {"ωB97M-V": 2.4, "PBE0-D3(BJ)": 2.7, "r²SCAN-D4": 4.0, "ωB97M(2)": 2.0, "CCSD(T)": 2.2}, "spread_across_methods_in_powers_of_ten": 1.9, "in_ωB97M-V": {"set_by": "the saddle", "ΔH_kJ_per_mol": 122, "log10_of_the_prefactor_of_exp(−ΔH/RT)_per_s": 13.4}}, "400 °C": {"log10_of_the_rate_per_s": {"ωB97M-V": 4.1, "PBE0-D3(BJ)": 4.4, "r²SCAN-D4": 5.4, "ωB97M(2)": 3.8, "CCSD(T)": 3.9}, "spread_across_methods_in_powers_of_ten": 1.7, "in_ωB97M-V": {"set_by": "the saddle", "ΔH_kJ_per_mol": 122, "log10_of_the_prefactor_of_exp(−ΔH/RT)_per_s": 13.5}}}, "species": [{"species": "Mg(NMe2)2", "name": "bis(dimethylamido)magnesium", "formula": "C4H12MgN2", "spin": "singlet", "starts_relaxed": {"by the learned potential": 32, "by DFT, until clearly higher": 1}, "in_PBE0-D3(BJ)": {"bonds_to_the_centre": [{"ligand": "NMe2", "count": 2, "distances_Å": {"Mg–N": 1.894}, "bond_order": 0.39, "relaxed_force_constant_N_per_m": 267, "ligand's_intrinsic_charge_e": -0.81}], "angles_degrees": {"N–Mg–N": [180]}, "centre's_charge_e": {"intrinsic": 1.62, "Bader": 1.68}, "dipole_moment_D": 0.03, "highest_filled_level_eV": -5.43, "orbital_gap_eV": 4.47, "zero_point_energy_kJ_per_mol": 424.4, "entropy_at_298_K_J_per_mol_K": 411, "strongest_harmonic_infrared_bands_[cm⁻¹,km/mol]": [[1018, 226], [1217, 159], [2933, 601], [2950, 305], [3057, 189]], "atoms_Å": "Mg 0.000 0.000 0.000; C -0.494 -0.305 -2.903; N 0.435 -0.362 -1.808; C 1.743 -0.736 -2.274; H -1.497 -0.020 -2.567; H -0.593 -1.274 -3.421; H -0.194 0.429 -3.671; H 2.146 -0.022 -3.013; H 1.747 -1.725 -2.763; H 2.466 -0.784 -1.452; C -0.907 -0.600 2.752; N -0.430 0.373 1.807; C -0.316 1.666 2.427; H -0.235 -0.706 3.620; H -0.998 -1.592 2.298; H -1.900 -0.341 3.157; H -1.281 2.031 2.817; H 0.383 1.661 3.281; H 0.048 2.421 1.722"}}, {"species": "MgH(NMe2)", "name": "(dimethylamido)hydridomagnesium", "formula": "C2H7MgN", "spin": "singlet", "starts_relaxed": {"by the learned potential": 24, "by DFT, until clearly higher": 1}, "in_PBE0-D3(BJ)": {"bonds_to_the_centre": [{"ligand": "H", "count": 1, "distances_Å": {"Mg–H": 1.697}, "bond_order": 0.61, "relaxed_force_constant_N_per_m": 153, "ligand's_intrinsic_charge_e": -0.58}, {"ligand": "NMe2", "count": 1, "distances_Å": {"Mg–N": 1.897}, "bond_order": 0.33, "relaxed_force_constant_N_per_m": 263, "ligand's_intrinsic_charge_e": -0.83}], "angles_degrees": {"H–Mg–N": [180]}, "centre's_charge_e": {"intrinsic": 1.41, "Bader": 1.59}, "dipole_moment_D": 0.16, "highest_filled_level_eV": -5.44, "orbital_gap_eV": 4.81, "zero_point_energy_kJ_per_mol": 225.2, "entropy_at_298_K_J_per_mol_K": 318, "strongest_harmonic_infrared_bands_[cm⁻¹,km/mol]": [[329, 499], [1637, 216], [2935, 282], [2951, 151], [3052, 99]], "atoms_Å": "Mg 0.000 0.000 0.000; H 0.556 0.580 1.495; C -0.863 0.173 -2.828; N -0.617 -0.648 -1.673; C -0.905 -2.026 -1.965; H -1.912 0.120 -3.166; H -0.648 1.228 -2.627; H -0.243 -0.120 -3.692; H -1.956 -2.183 -2.262; H -0.722 -2.669 -1.097; H -0.287 -2.419 -2.789"}}, {"species": "MeN=CH2", "name": "N-methylmethanimine", "formula": "C2H5N", "smiles": "C=NC", "spin": "singlet"}], "run_times": ["search over shapes, conformers and spins, with the learned potential OrbMol-v2, 3 runs (8 to 19 atoms): 23 to 78 s each on 4 vCPUs (AMD EPYC).", "PBE0-D3(BJ) relaxations and vibrations, in the DFT code (19 atoms): 42 s on 8 vCPUs (AMD EPYC).", "single points in four functionals, with PBE0's charges and bond orders, in the DFT code, 2 runs (19 atoms): 56 to 60 s each on 8 vCPUs (AMD EPYC).", "PBE0-D3(BJ) relaxations and vibrations, in the DFT code, 2 runs (8 to 11 atoms): 23 to 34 s each on 4 vCPUs (AMD EPYC).", "single points in four functionals, with PBE0's charges and bond orders, in the DFT code, 2 runs (8 to 11 atoms): 23 to 41 s each on 4 vCPUs (AMD EPYC).", "CCSD(T) in a triple-zeta basis, and MP2 in a quadruple-zeta one, in the DFT code, 2 runs (19 atoms): 159 to 221 s each on 16 vCPUs (AMD EPYC).", "CCSD(T) in a triple-zeta basis, and MP2 in a quadruple-zeta one, in the DFT code, 2 runs (8 to 11 atoms): 6 to 39 s each on 8 vCPUs (AMD EPYC).", "search for the saddle point, with the learned potential OrbMol-v2 (19 atoms): 413 s on 4 vCPUs (AMD EPYC).", "PBE0-D3(BJ) saddle search and vibrations, in the DFT code (19 atoms): 41 s on 8 vCPUs (AMD EPYC)."]}